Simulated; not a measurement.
{"formula": "Sc6RuCu", "space_group": "I4/mmm", "property": "magnetic ordering temperature, exchange couplings and magnons", "method": {"name": "r²SCAN linear response, with a classical Monte Carlo", "program": "The DFT code and UppASD 6.0.2"}, "notes": ["The spins are turned slightly, with all the electrons free to relax, and the energy is mapped on E = −Σ J e·e over pairs of unit vectors, so a positive J favours parallel spins.", "The model leaves out anisotropy, which can hold a collinear order against a small gain.", "The Curie–Weiss temperature is much rougher than an ordering temperature, and can have the wrong sign where couplings compete.", "A coupling's neighbours are the number of such pairs that an atom of its first site has, on average.", "An element's sites are numbered as they come in the structure.", "The remaining notes are on the crystal's structure and ground state.", "r²SCAN can give a metal moments that are too large, or that the real one lacks, and can choose the wrong order."], "caution": "Some of these results are doubtful; see the notes after them.", "structure": {"cell": {"a": 4.615, "c": 15.734}, "sites": [["Sc", "4e", 0, 0, 0.2472], ["Sc", "8g", 0, 0.5, 0.0983], ["Ru", "2a", 0, 0, 0], ["Cu", "2b", 0, 0, 0.5]], "relaxed_in": "r²SCAN", "starting_structure": "a calculated one from the Alexandria database"}, "values": {"neel_temperature_K": null, "mean_field_temperature_K": null, "curie_weiss_temperature_K": 278, "model_keeps_the_order": false, "magnon_bandwidth_meV": null, "mean_spins_with_what_they_induce_μB": {"Sc1": 1.61}, "chief_couplings": [{"pair": "Sc1–Sc1", "distance_Å": 3.26, "neighbours": 4, "spins": "parallel", "J_meV": 45.3}, {"pair": "Sc1–Sc1", "distance_Å": 4.62, "neighbours": 4, "spins": "parallel", "J_meV": -14.9}, {"pair": "Sc1–Sc1", "distance_Å": 6.53, "neighbours": 4, "spins": "parallel", "J_meV": -9.5}, {"pair": "Sc1–Sc1", "distance_Å": 7.3, "neighbours": 8, "spins": "parallel", "J_meV": 0.9}, {"pair": "Sc1–Sc1", "distance_Å": 7.78, "neighbours": 1, "spins": "opposed", "J_meV": -6.9}, {"pair": "Sc1–Sc1", "distance_Å": 7.96, "neighbours": 1, "spins": "opposed", "J_meV": 5.1}, {"pair": "Sc1–Sc1", "distance_Å": 9.04, "neighbours": 4, "spins": "opposed", "J_meV": -2.5}]}, "ground_state": {"method": "r²SCAN", "program": "dft", "energy_above_hull_meV_per_atom": 70, "magnetic_order": "antiferromagnetic"}, "notes_on_the_results": {"notes": ["In this calculation it is a metal. The moment on Sc2 (0.33 μB) counts as induced, and not as a spin. Induced moments are by Hirshfeld's partitioning.", "All of one atom's couplings add up to: Sc1 +98.4 meV. In such a sum each counts as positive where it favours this order. The model fades them out between 12 and 24 Å, and each sum is of the faded ones, though the chief couplings are given whole. In the model, parallel spins lie 13 meV per spin above this order, with the structure held.", "Cooled in UppASD, the model ends in a spiral or canted state, 6.0 meV per spin below this order. That gain is 10.9% of the cooled state's energy. In that state the Sc1–Sc1 pairs at 3.26 Å that are parallel in this order have a mean cosine of +0.77, and the Sc1–Sc1 pairs at 6.53 Å that are parallel in this order have a mean cosine of +0.17.", "In a classical Monte Carlo (UppASD) the cooled state orders at 140 K, against 424 K in mean field. Since that state isn't the collinear order that was calculated, neither of its temperatures is given as a value. Couplings from small turns may not hold so far from the calculated order, so they suggest only that turning some spins would lower it.", "The response is on a k-mesh of 288 points, with a smearing of 0.1 eV.", "A metal's distant couplings converge slowly. In our test on 142 metals of up to 16 atoms, by the force theorem, a k-mesh 1.5 times as fine, with the couplings faded out by 36 Å, changed the mean-field temperature by a median 1%. It changed those stiffnesses and magnon speeds that we would give as values by a median 3%, and one in ten by over 14%, and it reversed the order's stability against small turns in 9 of the metals."]}, "run_times": {"this_property": ["r²SCAN single point (16 atoms, 50 k-points, spin-polarised, light settings): 27 s on 4 vCPUs (Intel Xeon).", "r²SCAN single point with exchange couplings (16 atoms, 288 k-points, spin-polarised): 27 min on 16 vCPUs (Intel Xeon).", "UppASD, classical Heisenberg Monte Carlo temperature scan with the model's ground state (4 spins and 1,348 couplings per cell, supercells of some thousands of spins): 7.6 min on 2 vCPUs (AMD EPYC).", "Together these used 7.5 vCPU-hours."]}}